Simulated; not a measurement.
{"material": "amorphous La₂Hf₂O₇", "defect": "B in place of Hf", "method": "These results are calculated by density functional theory, in the hybrid HSE06 unless a key names another functional. The film is modelled by 6 periodic cells, with no surface, which were chosen from 8 for a low energy and a wide gap. First the learned potential PET-MAD-S 1.6 quenched them from the melt at about 80 K/ps, with springs to keep hot anions from pairing. r²SCAN then aged each by keeping whichever of over 100 local disturbances lowered it, and r²SCAN+rVV10 relaxed it to zero stress. Plain r²SCAN then relaxed its atoms once more. Each site is a random Hf atom of a cell. The film only relaxes about the defect, and isn't melted or annealed with it, so an impurity that was there during growth may be bonded otherwise. Our plane-wave PAW DFT code relaxed each charge at fixed volume and spin, first in r²SCAN (500 eV) from distorted starts and from the neighbouring charges' structures, and then in HSE06 (450 eV) from the best of those, at Γ. Spin–orbit coupling and zero-point motion are left out. Charged cells have Kumagai and Oba's correction, and vertical levels that of Gake et al., both in our own code, with the film's dielectric constants from perturbation theory in r²SCAN, at Γ in one to three of its cells.", "known_error": "In our tests, mostly on vacancies, H and main-group guests in oxides and nitrides, a site's thermodynamic level in HSE06 moved by 0.05 eV in VASP at the same structures (root mean square), by 0.2 in a cell four times as large, and by 0.2 with 60% more starts, which moved a mean of six sites by 0.1. Most hardly moved, and a few by 1 eV or more. Those starts moved HSE06's vertical levels by 0.4 eV, and formation energies in both HSE06 and r²SCAN by 0.2, apart from two sites in Si₃N₄. Where we compared them, HSE06's gaps of such cells lay from about 1.5 eV under measured ones (SiO₂ and AlN) to about 1 over (Nb₂O₅), so whether a level near an edge is in a real film's gap isn't settled.", "check_against_measurements": "In HSE06, eleven vertical levels in amorphous oxides were 0.9 eV from measured absorption, photoemission and detrapping energies (root mean square), which misses our bar of 0.6, though an absorption also has the attraction that these leave out. The error in a change was 1.2 eV, against 2.1 for predicting none. HSE06's thermodynamic levels in two silicate glasses failed against redox potentials in melts: under 80% of pairs were in order, and changes were worse than predicting none. A melt compensates each charge and these cells don't, and the errors follow the defect's charge, by about 1 eV for each unit.", "definitions": "A level is the Fermi level at which two relaxed charges are equal in energy, whatever barrier lies between them. A vertical level keeps the atoms of its first charge, and has no attraction between electron and hole. Each method's edges are its own highest filled and lowest empty levels of the same cell with nothing added. They can be tail states, and they and the film's own traps can lie on the miscoordinated atoms that a fast quench leaves. U is the level at which a charge gains an electron less that at which it loses one. It is given only at sites where every carrier is on or beside the defect, and the spin on the B changes in both steps with no bond between anions made or broken, so its mean needn't be the difference of the mean levels. A carrier counts as spread if under about half of it lies in a sphere of 15 atoms' volume. So small a cell can't hold a shallow, hydrogen-like state. A state with no unpaired electron is spin-restricted. Each method has its own state of each charge, which is the lowest that it found, except that one with a spread carrier has to be 0.7 eV lower to count, and one with a carrier trapped elsewhere 0.5 eV. Charges that weren't tried can be lower, as the film itself can trap further carriers. A bond is any contact within 0.45 Å of the covalent radii's sum that no third atom bridges at over 80°. Formation energies have the Fermi level at the method's own valence edge, and exchange atoms with α-rhombohedral B and hcp Hf. They leave out what the glass itself gained, where undoing the defect shows a gain. If the B held all the change, its formal valence would be the charge plus 4. An atom's spin or share is that in its Voronoi cell.", "charges_tried": ["0", "−1"], "site": "1 of 6", "place_angstrom": [12.0, 3.34, 2.04], "bonds_of_the_Hf_that_was_there_in_r2scan": "O at 1.97, O at 2.09, O at 2.10, O at 2.12, O at 2.16, O at 2.20 Å", "the_host_cells_atoms_by_number_of_bonds_in_r2scan": {"Hf": {"6": 19, "7": 1}, "La": {"5": 1, "6": 3, "7": 10, "8": 6}, "O": {"3": 19, "4": 50, "5": 1}}, "structure_before_relaxing_made_from_the_r2scan_host": {"lattice_angstrom": [[11.608, 0.095, 0.041], [0.098, 11.899, -0.053], [0.039, -0.054, 11.783]], "positions_angstrom": {"Hf1": [2.3, 10.76, 7.06], "Hf2": [0.79, 4.84, 4.9], "Hf3": [5.36, 8.16, 6.42], "Hf4": [9.33, 5.96, 0.59], "Hf5": [7.18, 4.64, 6.72], "Hf6": [10.53, 9.94, 8.45], "Hf7": [11.01, 7.3, 10.28], "Hf8": [6.46, 11.43, 2.83], "Hf9": [2.31, 1.45, 9.1], "Hf10": [8.48, 4.21, 9.74], "Hf11": [7.86, 10.2, 6.38], "Hf12": [11.11, 9.93, 4.59], "Hf13": [5.86, 2.86, 3.51], "Hf14": [9.37, 4.67, 3.54], "Hf15": [5.29, 5.91, 8.94], "Hf16": [5.64, 5.4, 0.43], "Hf17": [10.75, 1.04, 11.01], "Hf18": [11.95, 11.83, 1.99], "Hf19": [5.27, 2.53, 9.49], "La20": [11.95, 7.47, 2.62], "La21": [5.07, 8.8, 0.74], "La22": [3.11, 9.66, 3.96], "La23": [3.27, 1.43, 1.13], "La24": [8.85, 1.22, 4.67], "La25": [11.21, 3.37, 7.79], "La26": [3.75, 5.93, 3.11], "La27": [5.24, 10.35, 9.31], "La28": [2.32, 4.95, -1.04], "La29": [9.91, 7.21, 6.02], "La30": [0.83, 1.23, 5.16], "La31": [8.38, 0.95, 8.76], "La32": [7.75, 7.97, 9.56], "La33": [5.32, 0.71, 6.45], "La34": [3.8, 4.11, 6.44], "La35": [8.78, 10.27, 12.15], "La36": [7.78, 2.22, 0.89], "La37": [1.71, 7.23, 7.32], "La38": [1.63, 10.26, 10.71], "La39": [7.38, 8.02, 3.5], "O40": [5.92, 3.92, 1.78], "O41": [-0.69, 1.63, 12.9], "O42": [8.58, 3.53, 7.79], "O43": [11.54, 5.56, 6.75], "O44": [3.67, 5.67, 0.75], "O45": [4.19, 15.46, 3.96], "O46": [1.38, 4.94, 2.91], "O47": [5.87, 10.18, 6.88], "O48": [4.84, 4.4, 10.46], "O49": [3.82, 1.71, 10.62], "O50": [5.62, 1.35, 1.9], "O51": [7.48, 5.73, 8.66], "O52": [8.1, 0.23, 2.09], "O53": [2.48, 5.85, 5.37], "O54": [5.7, 3.97, 8.1], "O55": [7.17, 2.68, 10.26], "O56": [1.06, -1.17, 5.42], "O57": [7.46, 10.51, 4.42], "O58": [8.72, 0.52, 11.18], "O59": [1.48, 3.27, 9.17], "O60": [9.97, 2.69, 9.98], "O61": [3.13, 11.29, 8.85], "O62": [11.04, 11.21, 0.35], "O63": [1.2, 12.61, 10.5], "O64": [1.77, 3.29, 0.6], "O65": [10.79, 6.0, 4.16], "O66": [0.92, 9.56, 8.04], "O67": [3.4, 5.74, 8.36], "O68": [8.04, 3.09, 3.33], "O69": [9.97, 9.96, 6.36], "O70": [3.36, 8.91, 6.64], "O71": [5.82, 6.83, 1.88], "O72": [8.41, 5.35, 5.27], "O73": [10.23, 4.37, 1.59], "O74": [0.47, -2.08, 2.81], "O75": [10.11, 7.82, 8.42], "O76": [3.9, 2.15, 7.91], "O77": [10.5, -0.09, 9.21], "O78": [8.98, 7.74, 11.55], "O79": [10.99, 9.3, 10.36], "O80": [1.21, 6.81, 9.69], "O81": [12.95, 1.63, 2.8], "O82": [5.53, 7.96, 8.49], "O83": [10.8, 11.91, 3.81], "O84": [3.54, 11.6, 5.65], "O85": [11.29, 6.77, 0.47], "O86": [1.33, 0.75, 7.48], "O87": [7.07, 9.62, 1.88], "O88": [7.77, 0.34, 6.58], "O89": [7.76, 4.86, -0.12], "O90": [0.42, 8.12, 5.25], "O91": [6.01, 0.71, 8.83], "O92": [3.73, 9.47, 10.88], "O93": [9.95, 5.5, 10.23], "O94": [1.49, 3.3, 5.99], "O95": [6.71, 9.75, -0.85], "O96": [11.01, 3.4, 4.01], "O97": [6.22, 1.01, 4.32], "O98": [8.61, 6.21, 2.43], "O99": [5.6, 6.07, 6.63], "O100": [8.39, 10.16, 8.48], "O101": [2.1, 11.41, 1.05], "O102": [6.24, 3.32, 5.58], "O103": [7.49, 8.18, 6.09], "O104": [-1.85, 8.52, 3.77], "O105": [2.62, 7.84, 2.62], "O106": [5.87, 6.81, 10.77], "O107": [10.42, 1.79, 6.3], "O108": [4.63, 10.61, 2.49], "O109": [5.01, 8.07, 4.44], "B110": [12.0, 3.34, 2.04]}}, "gap_in_hse06_ev": 5.25, "gap_in_r2scan_ev": 4.15, "levels": [{"charges": "0/−1", "above_valence_edge_in_hse06_ev": 1.21, "below_conduction_edge_in_hse06_ev": 4.04, "above_valence_edge_in_r2scan_ev": 0.48, "notes_on_hse06": ["Here a carrier lies mainly on the film's atoms beyond the defect's first neighbours at charge 0, in a trap that the film has anyway or that the defect made."]}], "states_in_hse06": [{"charge": "0", "unpaired_electrons": 1, "carriers": "some trapped elsewhere in the film", "lowest_of_the_charges_tried_at_fermi_levels": "below 1.21 eV", "formation_energy_in_r2scan_ev": 5.99, "bonds_of_the_added_B": "O at 1.33, O at 1.39, O at 1.42 Å", "atoms_with_most_spin": [{"atom": "O107", "spin": 0.73, "from_the_added_atom_angstrom": 5.5, "bonds": "La at 2.41, La at 2.44, La at 2.44 Å"}, {"atom": "O96", "spin": 0.27, "from_the_added_atom_angstrom": 3.5, "bonds": "Hf at 2.09, Hf at 2.30, La at 2.76, La at 3.03 Å"}], "other_minima": [{"uncorrected_energy_over_this_in_hse06_ev": 0.58, "unpaired_electrons": 1, "carriers": "on or beside the defect"}], "unpaired_electrons_tried_in_either_method": [1], "starts": {"HSE06": 4, "r²SCAN": 12}, "largest_force_ev_per_angstrom": 0.018, "relaxed_positions_of_atoms_that_moved_over_0.15_angstrom": {"Hf18": [12.09, 11.51, 2.04], "La20": [12.06, 7.32, 2.61], "La23": [3.39, 0.86, 1.21], "La24": [8.84, 1.08, 4.5], "La28": [2.18, 4.91, -0.96], "La30": [1.02, 1.23, 5.0], "La38": [1.68, 10.15, 10.55], "O41": [-1.07, 2.1, 12.59], "O44": [3.62, 5.47, 0.82], "O46": [1.57, 5.28, 3.12], "O53": [2.52, 5.85, 5.56], "O60": [9.97, 2.69, 9.83], "O62": [10.94, 11.42, 0.46], "O64": [0.64, 3.74, 0.35], "O74": [0.52, -2.28, 2.89], "O81": [13.23, 1.05, 2.77], "O85": [11.17, 6.91, 0.51], "O96": [10.84, 3.34, 4.47], "O101": [2.11, 10.95, 0.9], "O105": [2.76, 7.9, 2.58], "O107": [10.49, 1.78, 6.14], "O108": [4.56, 10.78, 2.36], "B110": [11.09, 3.5, 0.94]}}, {"charge": "−1", "unpaired_electrons": 0, "lowest_of_the_charges_tried_at_fermi_levels": "above 1.21 eV", "formation_energy_in_r2scan_ev": 6.47, "correction_included_in_hse06_ev": 0.35, "bonds_of_the_added_B": "O at 1.33, O at 1.39, O at 1.42 Å", "unpaired_electrons_tried_in_either_method": [0], "starts": {"HSE06": 1, "r²SCAN": 8}, "largest_force_ev_per_angstrom": 0.052, "relaxed_positions_of_atoms_that_moved_over_0.15_angstrom": {"Hf4": [9.23, 6.07, 0.61], "Hf18": [12.08, 11.56, 2.06], "La20": [12.07, 7.37, 2.59], "La23": [3.4, 0.9, 1.27], "La28": [2.19, 4.88, -0.98], "La38": [1.67, 10.18, 10.57], "O41": [-1.03, 2.08, 12.62], "O44": [3.62, 5.44, 0.83], "O46": [1.58, 5.36, 3.09], "O53": [2.52, 5.84, 5.54], "O62": [10.95, 11.42, 0.45], "O64": [0.65, 3.75, 0.35], "O74": [0.53, -2.23, 2.91], "O81": [13.24, 1.06, 2.83], "O85": [11.16, 6.93, 0.51], "O96": [10.92, 3.44, 4.28], "O101": [2.1, 11.01, 0.91], "O105": [2.79, 7.96, 2.53], "O107": [10.43, 1.65, 6.34], "O108": [4.58, 10.82, 2.37], "B110": [11.09, 3.51, 0.93]}}]}